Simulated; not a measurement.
{"formula": "RbFeMo2O8", "space_group": "P-3m1", "property": "relaxed structure and ground state", "method": {"name": "r²SCAN", "program": "dft", "in_general": "The crystal is relaxed with density functional theory in a plane-wave PAW code, using r²SCAN, a meta-GGA functional, with spin. DFT starts from a learned potential's guess (PET-MAD or PET-OMat) where that lies near the starting structure, and from the starting structure too where the guess goes far. A few collinear magnetic orders are tried wherever a moment survives, and the relaxation keeps the starting symmetry unless such an order lowers it. All this is at 0 K, for perfectly ordered crystals, without zero-point energy, spin–orbit coupling, a Hubbard U or long-range dispersion forces."}, "values": {"volume_Å3_per_atom": 17.49, "density_g_per_cm3": 3.65, "formation_energy_eV_per_atom": -2.084, "cohesive_energy_eV_per_atom": 5.37, "band_gap_eV": 2.13, "least_direct_gap_eV": 2.16, "magnetic_order": "antiferromagnetic", "net_spin_moment_μB_per_formula_unit": 0.0, "largest_atomic_spin_moment_μB": 3.94}, "structure": {"cell": {"a": 5.7, "c": 7.458}, "sites": [["Rb", "1a", 0, 0, 0], ["Fe", "1b", 0, 0, 0.5], ["Mo", "2d", "1/3", "2/3", 0.2677], ["O", "2d", "1/3", "2/3", 0.0368], ["O", "6i", 0.162, 0.838, 0.3419]], "relaxed_in": "r²SCAN", "starting_structure": "a calculated one from the Materials Project", "before_relaxation": {"space_group": "P-3m1", "cell": {"a": 5.788, "c": 7.877}, "sites": [["Rb", "1a", 0, 0, 0], ["Fe", "1b", 0, 0, 0.5], ["Mo", "2d", "1/3", "2/3", 0.2791], ["O", "2d", "1/3", "2/3", 0.0568], ["O", "6i", 0.1614, 0.8386, 0.3486]]}}, "notes_on_the_results": {"notes": ["Relaxed RbFeMo₂O₈: space group P-3m1, 12 atoms in the primitive cell, 17.49 Å³ per atom, 3.65 g/cm³", "Neighbours: Rb has 12 O (6 at 3.01 and 6 at 3.30 Å). Fe has 6 O at 1.99 Å [FeO₆ octahedron]. Mo has 4 O (1 at 1.72 and 3 at 1.78 Å) [MoO₄ tetrahedron]. O1 has 1 Mo at 1.72 Å and 3 Rb at 3.30 Å. O2 has 1 Mo at 1.78 Å, 1 Fe at 1.99 Å (Mo–O–Fe 162°) and 1 Rb at 3.01 Å. The shortest Fe–Mo distance is 3.72 Å, Rb–Fe 3.73 Å and Rb–Mo 3.85 Å.", "Formation energy: −2.084 eV per atom, from bcc Rb (space group Im-3m), ferromagnetic bcc Fe (space group Im-3m), bcc Mo (space group Im-3m) and O₂ molecules.", "Magnetism: antiferromagnetic, with no net moment. Spins are opposed in 2/3 of the Fe–Fe pairs at 5.70 Å and in all at 7.46 Å. The spins form alternating (011) layers, 4.1 Å apart. The moments within atomic spheres, whose radii are about 0.4 of each atom's shortest bond and so grow with it, are Fe ±3.94, O2 ±0.07 μB.", "This is the lowest state found from five collinear starts. On the structure relaxed from parallel spins, rougher runs with fewer k-points give the states these energies in meV per Fe, by the share of Fe–Fe pairs that are opposed: this order (2/3 at 5.70 Å and all at 7.46 Å), −4.1; 2/3 at 5.70 Å and none at 7.46 Å, −3.9; none at 5.70 Å and all at 7.46 Å, −0.1; parallel, 0. With the full k-points, and relaxed only where that promised a gain, this state lies 3.9 meV per Fe below parallel spins. Relaxing this order promised next to no gain, so its structure is the one to which the parallel start relaxed. The list leaves out the state without moments, which lies at +2143.", "Band gap (r²SCAN): 2.13 eV, indirect. The least direct gap is 2.16 eV. That is in the zone of the magnetic cell, which is twice as large as the crystal's primitive cell and folds its bands."]}, "run_times": {"this_calculation": ["r²SCAN single point, 8 runs: from 6 s (12 atoms, 36 k-points, light settings) to 19 s (24 atoms, 24 k-points, spin-polarised, light settings) on 4 vCPUs (AMD EPYC), summing to 97 s.", "r²SCAN single point, 2 runs (spin-polarised): 5 s (12 atoms, 288 k-points) and 15 s (24 atoms, 144 k-points) on 16 vCPUs (AMD EPYC).", "r²SCAN relaxation (12 atoms, 48 k-points, spin-polarised, 7 steps): 17 s on 4 vCPUs (AMD EPYC).", "r²SCAN single point with band energies, 3 runs (24 atoms, 144 k-points, spin-polarised): from 13 s (bands at 15 k-points) to 25 s (bands at 75 k-points) on 16 vCPUs (AMD EPYC), summing to 59 s.", "Together these used 29 vCPU-minutes."]}}